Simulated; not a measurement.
{"material": "amorphous SiO₂/largely crystalline HfO₂ with an oxide layer of 50% Al and 50% Ba", "family": "dipole layers between amorphous silica and largely crystalline hafnia", "design": {"dopant": "Ba", "codopant": "Al", "share": 50}, "added_cations_1e14_per_cm2": {"Al": 3.63, "Ba": 3.63}, "method": "Learned potentials made this structure. NEP89 quenched the two films, and PET-MAD relaxed them, and then, with every mass set to 25 u, melted the middle of the stack at 5000 K, held it at 3200 K for 4.5 ps, cooled it to 1400 K in 9 ps and then to 100 K, and relaxed it. r²SCAN at 500 eV (PAW, Γ point, dipole correction) then relaxed it for up to 12 steps, towards 0.12 eV/Å. Atoms tagged 0 stayed where the potentials put them, and those tagged 2 moved as one body. The undoped stacks' and crystalline oxides' values were calculated beforehand in the DFT code, with the same PAW files. A threshold shift is the vacuum step of a blank, which is the same stack with a layer of HfO₂, less this stack's.", "check_against_measurements": "This method missed its check: for six elements, differences between mean shifts were 0.32 V off, where 0.25 was allowed and predicting no change gives 0.44. That supports a large change's direction, and not its size. The other quantities are unchecked. Measured with Al alone, in other stacks: +40 mV for each 10¹⁴/cm² (Suarez-Segovia et al., IEEE Electron Device Letters), and +0.12 V for 0.56 nm of its oxide (Zheng et al., IEEE Transactions on Electron Devices, 2022). No measured shift was compared for Ba.", "limits": "There is no silicon channel, gate metal or fixed charge, and the layer was put at the interface by hand. The potentials have no explicit long-range electrostatics. PET-MAD's energies favour large dipoles more than r²SCAN's do, so it probably exaggerates differences between layers. The slab's free faces can set its gap. The melt's height is fixed by an assumed volume for each oxide, which the added thickness mostly repeats.", "note": "This is one small glass. Its step scatters from glass to glass by 0.6 to 1.2 V, depending on the layer, so only the mean of many is a prediction. A state's shares are as the DFT code divides it among the atoms, and another division would give other shares.", "zero_of_the_shifts": "The blank only adds HfO₂ to HfO₂, which should shift nothing, yet its vacuum step lies 0.26 ± 0.05 V from that of the stack with no layer, for an unknown cause. So the zero of these shifts is unsure by about that much, and those from the blank were mostly more negative than the measured ones.", "threshold_shift_of_all_cells_V": {"mean": -0.695, "standard_error": 0.081, "cells": 128, "mean_from_the_stack_with_no_layer": -0.43}, "r2SCAN": {"vacuum_step_hafnia_less_silica_eV": -1.153, "slab_gap_eV": 3.935, "highest_filled_state_shares": {"O": 0.91, "Si": 0.04, "Hf": 0.0, "Al": 0.0, "Ba": 0.04}, "lowest_empty_state_shares": {"O": 0.39, "Si": 0.0, "Hf": 0.6, "Al": 0.0, "Ba": 0.0}, "threshold_shift_V": -0.473, "largest_force_left_eV_per_angstrom": 0.11, "dopants": {"Al": {"effective_coordination_number": 4.42, "oxygen_bond_angstrom": 1.812, "share_of_its_oxygens_on_Si": 0.33, "share_of_its_oxygens_on_Hf": 0.78}, "Ba": {"effective_coordination_number": 5.52, "oxygen_bond_angstrom": 2.705, "share_of_its_oxygens_on_Si": 0.64, "share_of_its_oxygens_on_Hf": 0.44}}, "Si_O_Si_bridges": 41, "oxygens_on_one_Si": 14, "O_O_bonds": 0}, "structure_from_the_learned_potentials": {"cell_angstrom": [10.5, 10.5, 29.0], "elements": "O Si O O O O O O O O O O O Si Si Si O O Si Si O O O O Si Si O Si Si O Si O Si O O O O Si O Si Si O O O Si O O O O O Si O O O O O O O Si O Si O Si O O Si Si Si Si O O O O Hf O O O Hf O O O Hf O O Hf O O Hf Hf O O Hf O O O O Hf O O O O Hf Hf O Hf O Hf Hf O Hf O O O Hf O O Hf O O Hf O O O Hf Hf O Hf O O O O Hf Hf O O Hf O O O O O Hf O O O Al Ba O Ba Al O O Al O O O Ba O Al O O Ba", "tags": "100110001110111100110010000011100110110001111101011010011110000111001100121121222111221122211111122121222221211212221121221121112212211221112221111111111111111111", "positions_angstrom": [[1.212, 2.813, 13.5], [8.002, 7.991, 6.022], [7.133, 3.147, 7.393], [7.997, 6.498, 9.46], [1.266, 6.962, 10.493], [8.863, 3.274, 5.485], [6.727, 7.056, 5.635], [1.797, 2.548, 8.472], [10.41, 6.961, 12.766], [7.327, 2.516, 15.692], [4.989, 7.506, 12.11], [3.029, 1.208, 6.558], [0.498, 0.438, 9.532], [5.48, 0.23, 11.939], [7.301, 10.032, 14.283], [3.725, 8.53, 12.008], [7.755, 9.486, 5.36], [6.931, 1.698, 5.136], [4.853, 5.948, 11.694], [1.902, 5.789, 16.25], [6.109, 5.636, 7.768], [7.339, 0.576, 7.496], [1.323, 4.404, 10.25], [2.779, 5.827, 8.373], [5.842, 5.8, 6.181], [6.678, 1.872, 8.263], [9.803, 2.257, 7.94], [6.895, 0.259, 5.937], [4.742, 9.104, 9.489], [2.428, 7.897, 12.717], [0.998, 7.747, 11.926], [10.271, 7.116, 8.153], [10.006, 3.238, 6.622], [0.601, 9.302, 11.603], [8.139, 2.611, 12.346], [5.298, 10.439, 5.94], [5.988, 5.542, 10.572], [8.465, 1.877, 10.945], [10.113, 4.796, 7.068], [2.876, 5.554, 6.774], [8.895, 7.682, 8.811], [7.324, 2.018, 9.763], [8.56, 0.651, 14.583], [5.628, 10.117, 10.394], [0.534, 3.406, 14.782], [6.232, 0.131, 15.413], [8.03, 8.326, 7.606], [3.482, 5.635, 10.898], [1.516, 6.285, 6.189], [5.261, 1.767, 11.986], [10.118, 9.985, 10.544], [4.183, 9.732, 8.105], [8.943, 0.365, 11.208], [0.881, 2.665, 5.973], [4.234, 6.1, 6.05], [9.295, 8.785, 9.861], [4.175, 9.942, 12.623], [3.458, 8.699, 10.399], [2.171, 5.701, 9.917], [3.01, 3.944, 6.58], [10.464, 6.344, 6.729], [6.355, 4.455, 5.365], [4.367, 0.51, 7.143], [9.438, 3.663, 14.49], [9.894, 2.579, 10.378], [6.366, 6.352, 9.207], [2.219, 2.569, 6.892], [7.271, 3.165, 5.78], [0.354, 2.018, 9.132], [5.617, 7.776, 9.156], [9.401, 7.14, 5.723], [5.075, 1.674, 8.046], [9.139, 4.451, 17.976], [9.161, 10.096, 23.436], [8.929, 9.55, 17.668], [1.436, 10.06, 16.931], [5.661, 8.633, 22.043], [9.457, 0.606, 19.713], [2.161, 0.856, 21.856], [2.162, 3.381, 22.045], [7.412, 0.89, 23.812], [5.557, 3.394, 19.66], [0.773, 2.498, 16.155], [6.391, 0.816, 17.869], [7.41, 7.514, 22.333], [3.91, 6.14, 23.804], [3.62, 0.977, 16.247], [6.863, 5.121, 17.248], [2.162, 10.098, 23.438], [3.912, 8.948, 23.864], [9.159, 0.85, 21.853], [8.064, 0.731, 16.74], [4.465, 3.377, 15.016], [3.395, 6.032, 15.627], [0.964, 7.153, 16.411], [9.822, 7.634, 19.324], [5.614, 6.689, 19.654], [3.912, 0.89, 23.808], [2.162, 8.631, 22.045], [6.95, 4.908, 19.554], [5.662, 6.107, 21.851], [2.406, 0.742, 19.748], [3.911, 2.265, 22.337], [9.161, 3.376, 22.048], [5.662, 4.849, 23.433], [7.408, 3.7, 23.863], [3.91, 7.516, 22.334], [8.999, 5.813, 19.553], [7.41, 8.948, 23.86], [5.285, 2.033, 16.115], [5.631, 3.393, 17.672], [0.413, 3.697, 23.863], [6.083, 8.659, 18.79], [5.662, 10.099, 23.436], [9.163, 8.627, 22.045], [0.409, 6.138, 23.813], [0.58, 8.563, 17.914], [3.877, 7.347, 20.319], [9.165, 6.1, 21.852], [2.4, 5.863, 19.636], [2.156, 6.104, 21.854], [3.912, 3.699, 23.862], [0.266, 2.206, 20.185], [0.328, 3.393, 18.368], [0.411, 7.511, 22.338], [4.824, 5.101, 13.036], [5.926, 0.086, 19.704], [4.154, 4.87, 19.803], [0.412, 8.947, 23.864], [7.411, 6.141, 23.804], [7.51, 7.272, 20.294], [2.161, 4.848, 23.436], [7.41, 2.263, 22.338], [7.85, 9.915, 19.978], [4.041, 2.089, 20.242], [0.412, 2.262, 22.337], [5.661, 3.382, 22.042], [1.977, 1.994, 18.277], [3.94, 10.161, 19.272], [0.463, 4.962, 19.799], [5.664, 0.856, 21.856], [9.162, 4.848, 23.436], [0.409, 0.888, 23.808], [0.656, 10.073, 19.571], [9.323, 1.714, 18.016], [4.75, 5.092, 14.82], [9.156, 6.659, 15.018], [1.884, 4.926, 17.69], [3.194, 3.032, 12.13], [8.267, 2.41, 14.141], [6.396, 5.46, 15.393], [7.996, 6.759, 17.835], [7.968, 8.397, 18.837], [7.065, 2.044, 20.21], [7.774, 8.617, 14.754], [1.021, 4.918, 15.192], [9.673, 4.926, 11.45], [6.775, 10.204, 12.775], [1.952, 1.213, 16.666], [2.051, 7.557, 18.714], [5.328, 6.233, 17.765], [4.253, 8.794, 16.802]]}, "structure_after_r2SCAN": {"cell_angstrom": [10.5, 10.5, 29.0], "elements": "O Si O O O O O O O O O O O Si Si Si O O Si Si O O O O Si Si O Si Si O Si O Si O O O O Si O Si Si O O O Si O O O O O Si O O O O O O O Si O Si O Si O O Si Si Si Si O O O O Hf O O O Hf O O O Hf O O Hf O O Hf Hf O O Hf O O O O Hf O O O O Hf Hf O Hf O Hf Hf O Hf O O O Hf O O Hf O O Hf O O O Hf Hf O Hf O O O O Hf Hf O O Hf O O O O O Hf O O O Al Ba O Ba Al O O Al O O O Ba O Al O O Ba", "tags": "100110001110111100110010000011100110110001111101011010011110000111001100121121222111221122211111122121222221211212221121221121112212211221112221111111111111111111", "positions_angstrom": [[1.17, 2.799, 13.271], [8.002, 7.991, 6.022], [7.133, 3.147, 7.393], [8.003, 6.502, 9.459], [1.287, 7.024, 10.46], [8.863, 3.274, 5.485], [6.727, 7.056, 5.635], [1.797, 2.548, 8.472], [10.408, 7.021, 12.704], [7.392, 2.572, 15.571], [5.004, 7.528, 12.111], [3.029, 1.208, 6.558], [0.502, 0.443, 9.5], [5.503, 0.253, 11.863], [7.348, 10.074, 14.122], [3.741, 8.554, 11.988], [7.755, 9.486, 5.36], [6.931, 1.698, 5.136], [4.862, 5.98, 11.651], [1.964, 5.826, 16.022], [6.109, 5.636, 7.768], [7.339, 0.576, 7.496], [1.338, 4.442, 10.232], [2.779, 5.827, 8.373], [5.842, 5.8, 6.181], [6.678, 1.872, 8.263], [9.803, 2.257, 7.94], [6.895, 0.259, 5.937], [4.751, 9.103, 9.468], [2.437, 7.943, 12.698], [1.015, 7.803, 11.89], [10.271, 7.116, 8.153], [10.006, 3.238, 6.622], [0.622, 9.363, 11.593], [8.135, 2.66, 12.276], [5.298, 10.439, 5.94], [5.979, 5.555, 10.533], [8.482, 1.905, 10.902], [10.113, 4.796, 7.068], [2.876, 5.554, 6.774], [8.895, 7.682, 8.811], [7.327, 2.043, 9.746], [8.606, 0.698, 14.419], [5.626, 10.157, 10.317], [0.582, 3.444, 14.574], [6.252, 0.219, 15.184], [8.03, 8.326, 7.606], [3.479, 5.699, 10.881], [1.516, 6.285, 6.189], [5.324, 1.795, 11.929], [10.126, 10.005, 10.522], [4.183, 9.732, 8.105], [8.943, 0.39, 11.158], [0.881, 2.665, 5.973], [4.234, 6.1, 6.05], [9.318, 8.79, 9.848], [4.201, 9.979, 12.567], [3.477, 8.699, 10.382], [2.171, 5.747, 9.908], [3.01, 3.944, 6.58], [10.464, 6.344, 6.729], [6.355, 4.455, 5.365], [4.367, 0.51, 7.143], [9.483, 3.747, 14.348], [9.912, 2.597, 10.358], [6.379, 6.365, 9.189], [2.219, 2.569, 6.892], [7.271, 3.165, 5.78], [0.36, 2.022, 9.124], [5.638, 7.789, 9.133], [9.401, 7.14, 5.723], [5.075, 1.674, 8.046], [9.195, 4.466, 17.75], [9.226, 10.136, 23.194], [9.01, 9.576, 17.47], [1.456, 10.096, 16.675], [5.725, 8.673, 21.8], [9.541, 0.627, 19.494], [2.226, 0.896, 21.614], [2.226, 3.421, 21.802], [7.476, 0.93, 23.569], [5.618, 3.437, 19.453], [0.831, 2.544, 15.94], [6.45, 0.837, 17.653], [7.475, 7.554, 22.09], [3.974, 6.18, 23.561], [3.675, 0.98, 16.072], [6.954, 5.094, 17.052], [2.226, 10.138, 23.195], [3.977, 8.988, 23.621], [9.224, 0.89, 21.611], [8.128, 0.758, 16.568], [4.454, 3.402, 14.89], [3.468, 6.103, 15.446], [1.004, 7.166, 16.185], [9.904, 7.666, 19.107], [5.685, 6.727, 19.415], [3.976, 0.93, 23.565], [2.226, 8.671, 21.803], [7.021, 4.939, 19.339], [5.726, 6.147, 21.608], [2.49, 0.781, 19.514], [3.976, 2.305, 22.094], [9.226, 3.416, 21.805], [5.726, 4.89, 23.19], [7.473, 3.74, 23.62], [3.974, 7.556, 22.092], [9.075, 5.846, 19.33], [7.475, 8.988, 23.617], [5.325, 2.046, 15.932], [5.68, 3.416, 17.479], [0.477, 3.737, 23.62], [6.163, 8.689, 18.564], [5.727, 10.139, 23.194], [9.227, 8.667, 21.802], [0.473, 6.178, 23.57], [0.652, 8.599, 17.682], [3.944, 7.385, 20.073], [9.229, 6.14, 21.609], [2.475, 5.906, 19.39], [2.22, 6.144, 21.611], [3.976, 3.74, 23.62], [0.334, 2.234, 19.957], [0.39, 3.422, 18.146], [0.475, 7.551, 22.095], [4.867, 5.077, 12.943], [6.004, 0.11, 19.492], [4.213, 4.914, 19.568], [0.476, 8.987, 23.622], [7.475, 6.181, 23.561], [7.588, 7.306, 20.059], [2.225, 4.888, 23.193], [7.474, 2.303, 22.095], [7.924, 9.944, 19.76], [4.099, 2.128, 20.004], [0.476, 2.302, 22.094], [5.726, 3.422, 21.8], [2.03, 2.015, 18.043], [4.012, 10.192, 19.051], [0.533, 4.997, 19.565], [5.728, 0.896, 21.613], [9.226, 4.888, 23.194], [0.474, 0.928, 23.566], [0.744, 10.104, 19.336], [9.398, 1.738, 17.8], [4.8, 5.103, 14.708], [9.177, 6.691, 14.911], [1.941, 4.957, 17.448], [3.241, 3.057, 12.021], [8.322, 2.471, 14.041], [6.477, 5.442, 15.202], [8.076, 6.78, 17.619], [8.045, 8.421, 18.615], [7.13, 2.074, 19.973], [7.793, 8.675, 14.664], [1.144, 4.944, 14.921], [9.726, 4.923, 11.484], [6.822, 10.176, 12.614], [1.999, 1.239, 16.435], [2.141, 7.593, 18.447], [5.42, 6.241, 17.537], [4.332, 8.812, 16.593]]}, "run_times": ["melt and quench of 2 cells with the learned potential PET-MAD, 64 runs (162 atoms): 2,515 to 5,271 s each on 4 vCPUs (AMD EPYC, Intel Xeon).", "r²SCAN relaxation, 128 runs (162 atoms): 84 to 915 s each on 16 vCPUs (AMD EPYC, Intel Xeon).", "HSE06 single point, 4 runs (162 atoms): 379 to 1,149 s each on 16 vCPUs (AMD EPYC, Intel Xeon)."]}